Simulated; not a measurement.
{"formula": "Mg8Pt2Ag", "space_group": "Imm2", "property": "Bader charges", "method": {"name": "r²SCAN, with Bader's analysis of the density", "program": "our DFT code", "known_error": "In our tests on over 100 crystals, our DFT code's and VASP's mean charges of an element differed by 0.01 e in the median, and by about 0.3 e at most, in perchlorates, where our DFT code's match a calculation with all the electrons."}, "notes": ["Sites are numbered by element in the order of the structure's list, and are given only where an element's atoms differ by 0.05 e or more.", "A Bader charge is not an oxidation state: in a salt it's usually smaller, and in an alloy it also counts how the atoms share the space.", "Our own script averages the atoms' charges, and gives any maximum of the density on a bond between two like atoms of a non-metal or metalloid to those atoms.", "Electrons between the atoms, as in an electride, count as an atom's unless the density has a maximum there.", "The values leave out spin–orbit coupling."], "values": {"mean_charges_e": {"Mg": 1.46, "Pt": -4.21, "Ag": -3.27}, "charges_of_unlike_sites_e": {"Mg1": 1.46, "Mg2": 1.47, "Mg3": 1.5, "Mg4": 1.47, "Mg5": 1.41}, "mean_basin_volumes_Å3": {"Mg": 7.4, "Pt": 51.8, "Ag": 46.5}}, "structure": {"cell": {"a": 4.584, "b": 14.203, "c": 6.428}, "sites": [["Mg", "2a", 0, 0, 0], ["Mg", "2b", 0, 0.5, 0.2091], ["Mg", "4d", 0, 0.1667, 0.6597], ["Mg", "4d", 0, 0.2058, 0.1204], ["Mg", "4d", 0, 0.3914, 0.8119], ["Pt", "4d", 0, 0.3385, 0.4157], ["Ag", "2a", 0, 0, 0.4291]], "relaxed_in": "r²SCAN", "starting_structure": "a calculated one from the Alexandria database"}, "ground_state": {"method": "r²SCAN", "program": "our DFT code", "energy_above_hull_meV_per_atom": 53, "magnetic_order": "none"}, "run_times": {"this_property": ["Our DFT code, r²SCAN single point with Bader charges (11 atoms, 480 k-points): 17 s on 16 vCPUs (Intel Xeon)."]}}